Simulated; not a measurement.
{"formula": "SnO", "space_group": "P4/nmm", "property": "a dopant's or impurity's charge states, levels and formation energy", "of": {"defect": "K on Sn's site"}, "series": ["Guests on Sn's site in SnO (P4/nmm)", "K on Sn's site in different crystals"], "results": {"r²SCAN+rVV10": {"method": {"name": "r²SCAN+rVV10 supercell at one k-point, searched from several starting structures in PBEsol, corrected for its size, and set against HSE06's band edges, with the energies of the states that are stable or nearly so from a larger supercell of 100 atoms at four k-points", "program": "VASP 6.6.1 for the supercells and the alignment of the band edges, and our DFT code for the host's permittivities, gap in HSE06 and competing phases, with our own scripts for the search, the relaxations and the size correction", "known_error": "As it's run here, 23 levels of single acceptors were 0.20 eV from measured ones on average, or 48% of their mean depth, and mostly too deep. It gave no value for 1 more, which may be the harder ones. For impurities of all sorts it missed our pass mark in Ge, since it lacked over a fifth of the levels and it often mistook the change from one guest to another: 29 levels were 24% of the gap off on average, and mostly too high. The tests of the method as it's run here weren't blind: the calculation, and our rules for which values count, were refined after results on those cases had been seen, though nothing was fitted to them. With earlier builds and no larger supercell, a blind test missed our pass mark on 15 acceptors, whose depths were 0.20 eV from measured ones on average (75% of the mean depth), and mostly too large. Formation energies were checked only for 8 interstitial 3d metals in Si, and were 0.43 eV (16%) from measured ones on average, and mostly too low.", "formation_energies": "They are VASP's, all raised by 0.01 eV, which is our DFT code's difference from it on single points at a charge of −1, each with its own elements. That is because VASP's PAW files here are lighter."}, "values": {"host_band_gap_in_HSE06_eV": 0.27, "stable_charges": [0, -1], "transition_levels": [{"charges": "0/-1", "rests_on": "a hydrogen-like model with r²SCAN's band mass", "above_valence_band_eV": 0.11, "below_conduction_band_eV": 0.16, "kind": "shallow acceptor"}], "formation_energy_with_fermi_level_at_valence_band_top_eV": {"0": 0.51, "-1": 0.62}, "formation_energy_with_fermi_level_in_mid_gap_eV": 0.48, "growth_for_these_energies": {"favours_the_defect": "most", "chemical_potentials_from_elements_at_0_K_eV": {"K": -1.5, "Sn": 0.0}, "in_equilibrium_with": ["the phases into which the crystal would decompose, in its place", "elemental Sn", "solid SnO₂ from the Materials Project", "solid K₂Sn₃O₇ from the Materials Project"]}}, "bader_charges": {"method": "Bader's partition of r²SCAN+rVV10's density in our DFT code, on VASP's structures and spins, in units of e. They are usually much smaller than formal charges.", "by_the_cell's_charge": {"−1": {"guest": 0.78, "atom_that_it_replaces": 1.33, "nearest_neighbours": [{"element": "O", "count": 4, "mean_charge": -1.34, "in_the_perfect_crystal": -1.33}]}}}, "second_code": {"method": "Our DFT code repeated the stable states in r²SCAN+rVV10 as single points on VASP's structures and spins, with its own PAW files and its own energies of the elements. It then searched each for a lower electronic state, with the spin free and the atoms held. The structures, the band edges, any change in a larger supercell and any hydrogen-like estimate are taken from the first calculation, so those aren't checked.", "formation_energy_from_the_elements_in_mid_gap": {"VASP_eV": -1.03, "dft_eV": -1.02, "difference_as_percent": 1.2}, "search_by_charge": {"−1": "It found no state more than 0.05 eV lower."}}}, "HSE06": {"method": {"name": "HSE06 supercell at one k-point, with the atoms relaxed from where r²SCAN+rVV10 left them after a search in PBEsol, and corrected for its size, with r²SCAN+rVV10's changes of energy in a larger supercell of 100 atoms at four k-points", "program": "Our DFT code, after the semilocal runs in VASP 6.6.1, with our own scripts for the search, the relaxations and the size correction", "known_error": "As it's run here, 22 levels of single acceptors were 0.12 eV from measured ones on average, or 29% of their mean depth. It gave no value for 2 more, which may be the harder ones. For impurities of all sorts it missed our pass mark in Ge, since it lacked over a fifth of the levels and it often mistook the change from one guest to another: 30 levels were 24% of the gap off on average, and mostly too high. The tests of the method as it's run here weren't blind: the calculation, and our rules for which values count, were refined after results on those cases had been seen, though nothing was fitted to them."}, "values": {"host_band_gap_eV": 0.33, "stable_charges": [0, -1], "transition_levels": [{"charges": "0/-1", "rests_on": "a hydrogen-like model with r²SCAN's band mass", "above_valence_band_eV": 0.11, "below_conduction_band_eV": 0.22, "kind": "shallow acceptor"}]}}, "DD-RSH-CAM": {"method": {"name": "DD-RSH-CAM supercell at one k-point, with the atoms relaxed from where r²SCAN+rVV10 left them after a search in PBEsol, and corrected for its size, with r²SCAN+rVV10's changes of energy in a larger supercell of 100 atoms at four k-points", "program": "Our DFT code, after the semilocal runs in VASP 6.6.1, with our own scripts for the search, the relaxations and the size correction", "known_error": "As it's run here, 20 levels of single acceptors were 0.53 eV from measured ones on average, or 122% of their mean depth, and mostly too deep. We count that as a miss. It gave no value for 4 more, which may be the harder ones. For impurities of all sorts it missed our pass mark in Ge, since it lacked over a fifth of the levels and it often mistook the change from one guest to another: 30 levels were 23% of the gap off on average, and mostly too high. The tests of the method as it's run here weren't blind: the calculation, and our rules for which values count, were refined after results on those cases had been seen, though nothing was fitted to them."}, "values": {"host_band_gap_eV": 0.56, "stable_charges": [0, -1], "transition_levels": [{"charges": "0/-1", "rests_on": "a hydrogen-like model with r²SCAN's band mass", "above_valence_band_eV": 0.11, "below_conduction_band_eV": 0.45, "kind": "shallow acceptor"}]}}}, "agreement": "The functionals r²SCAN+rVV10, HSE06 and DD-RSH-CAM agree that this defect can turn negative (an acceptor level), and that it is stable at a charge of 0 and −1. A level counts here however deep it is, and needn't dope the crystal. The one level that can be compared is (0/−1): r²SCAN+rVV10, HSE06 and DD-RSH-CAM make it shallow by the same hydrogen-like model, and differ by 21% of the gap. These results aren't independent: the hybrids start from r²SCAN+rVV10's structures and spins, or from each other's, and try no other charge, and r²SCAN+rVV10 takes HSE06's band edges.", "formation_energy_from_the_elements_in_mid_gap": {"about": "The guest comes from its element at 0 K, and any atom that it replaces returns to its own, so no compound limits their chemical potentials. The Fermi level is in the middle of HSE06's gap, and each method has its own lowest charge there. The elements have r²SCAN's structures and magnetic orders in each method, but for weak moments and moves worth under 0.05 eV, and any change that r²SCAN found in a larger supercell is added in each. Unless it's noted otherwise, the r²SCAN and rev-vdW-DF2 values are VASP's, shifted by our DFT code's difference from it on single points in r²SCAN. The HSE06 value comes from the same code and supercells as its levels, with no dispersion forces. The rev-vdW-DF2 value comes from single points in VASP on r²SCAN's structures and spins, at each charge within 0.5 eV of the lowest in r²SCAN. HSE06's and rev-vdW-DF2's formation energies haven't been checked against measurements.", "r²SCAN+rVV10": {"program": "VASP, shifted towards our DFT code", "charge": -1, "energy_eV": -1.02}, "HSE06": {"program": "our DFT code", "charge": -1, "energy_eV": -0.96, "by_charge_with_fermi_level_at_valence_band_top_eV": {"−1": -0.79}}, "rev-vdW-DF2": {"program": "VASP, shifted towards our DFT code", "charge": -1, "energy_eV": -0.73}, "agreement": {"on_the_sign": "they agree", "spread_eV": 0.29, "spread_as_percent_of_the_mean_size": 32}}, "explaining_quantities": {"about": "These are for the first supercell, and the charges that came out stable, except those whose energy is only an estimate. Each functional relaxes from the last one's structure, and stops once it's predicted to gain under 8 meV more (16 in r²SCAN, after its first step), so distances may be a few hundredths of an Å off its own minimum, or still the last one's. One k-point can split bonds that should be equal, by as much as 6% for a soft centre in a narrow gap, and so a splitting of that size doesn't show a real distortion. A guest's move off its site may be false too. Orbitals are Kohn–Sham ones at the supercell's one k-point, which misses the band edges, and count from that functional's own valence-band top with no correction for the cell's charge, so they aren't transition levels. The nearest atoms needn't all be bonded.", "host_band_edges_on_r²SCAN+rVV10's_structure_with_the_mean_potentials_aligned": {"r²SCAN+rVV10": {"valence_band_top_eV": 0.0, "conduction_band_bottom_eV": 0.03}, "HSE06": {"valence_band_top_eV": -0.16, "conduction_band_bottom_eV": 0.11}}, "host_static_permittivity_in_r²SCAN_principal_values": [12.6, 22.2, 22.2], "r²SCAN+rVV10": {"moments_and_shares": "within VASP's atomic spheres", "nearest_atoms_of_the_replaced_atom_Å": {"O": [2.22, 2.22, 2.22, 2.22]}, "by_charge": {"-1": {"nearest_atoms_Å": {"O": [2.57, 2.58, 2.58, 2.58]}, "guest_off_its_site_Å": 0.28, "largest_move_of_a_host_atom_Å": 0.21, "the_cell's_moment_μB": 0, "highest_filled_orbital": {"eV": -0.19, "percent_on_the_guest": 0}, "lowest_empty_orbital": {"eV": 1.12, "percent_on_the_guest": 2}}}}, "HSE06": {"moments_and_shares": "Hirshfeld's and Voronoi's, in our DFT code", "nearest_atoms_of_the_replaced_atom_Å": {"O": [2.21, 2.21, 2.21, 2.21]}, "by_charge": {"-1": {"nearest_atoms_Å": {"O": [2.59, 2.59, 2.6, 2.6]}, "guest_off_its_site_Å": 0.3, "largest_move_of_a_host_atom_Å": 0.22, "the_cell's_moment_μB": 0, "highest_filled_orbital": {"eV": -0.24, "percent_on_the_guest": 1}, "lowest_empty_orbital": {"eV": 1.51, "percent_on_the_guest": 2}}}}, "DD-RSH-CAM": {"moments_and_shares": "Hirshfeld's and Voronoi's, in our DFT code", "nearest_atoms_of_the_replaced_atom_Å": {"O": [2.2, 2.2, 2.2, 2.2]}, "by_charge": {"-1": {"nearest_atoms_Å": {"O": [2.58, 2.58, 2.59, 2.59]}, "guest_off_its_site_Å": 0.29, "largest_move_of_a_host_atom_Å": 0.23, "the_cell's_moment_μB": 0, "highest_filled_orbital": {"eV": -0.23, "percent_on_the_guest": 1}, "lowest_empty_orbital": {"eV": 1.75, "percent_on_the_guest": 2}}}}}, "structure": {"host": {"relaxed_in": "r²SCAN+rVV10", "relaxed_by": "our DFT code", "origin_choice": 2, "cell": {"a": 3.795, "c": 4.767}, "sites": [["Sn", "2c", 0.25, 0.25, 0.2403], ["O", "2a", 0.75, 0.25, 0]], "starting_structure": "a measured one from the Crystallography Open Database"}, "defect_in_r²SCAN+rVV10": {"supercell_vectors_Å": [[7.589, -3.795, 4.767], [3.795, 7.589, -4.767], [-3.795, 7.589, 4.767]], "the_16_nearest_atoms_from_the_guest_by_charge_Å": {"-1": [["O", -2.07, -0.02, -1.54], ["O", 0.0, -2.05, -1.57], ["O", 2.06, 0.02, -1.55], ["O", 0.0, 2.05, -1.57], ["Sn", 1.95, -1.86, 2.21], ["Sn", -1.93, 1.9, 2.21], ["Sn", 1.91, 1.9, 2.22], ["Sn", -1.93, -1.91, 2.21], ["Sn", 1.87, -1.86, -2.59], ["Sn", -1.88, 1.86, -2.59], ["Sn", 1.88, 1.88, -2.58], ["Sn", -1.89, -1.88, -2.58], ["Sn", -0.01, -3.75, -0.31], ["Sn", -0.02, 3.77, -0.31], ["Sn", 3.77, 0.01, -0.31], ["Sn", -3.79, -0.01, -0.31]]}}}, "notes": {"on all the methods": ["Charges from +1 to −1 were calculated, in a supercell of 48 atoms whose images lie 9.7 Å apart. There, at one mean-value k-point, away from Γ, VASP relaxed 13 defect structures with PBEsol, and then, with r²SCAN+rVV10, the best at each charge that the defect held. A relaxation stops, often at its first step in the second functional, once it is predicted to gain under 4 meV more in the first or 8 meV in the second (16 after its first step), and that gain is counted. One that runs out of steps may have up to 50 meV left. The size correction (after Kumagai and Oba) uses a static permittivity of 13 to 22 by axis. That permittivity may not be converged. Of the structures in PBEsol, 4 began from random distortions, at a charge of −1. Where PBEsol left other forms near the best there, the lowest few were relaxed in r²SCAN+rVV10 too. That stage found no clearly lower state that is counted.", "Only the nearest neighbours are listed, so longer bonds may be left out.", "Every value leaves out spin–orbit coupling.", "The host was relaxed with its symmetry kept. On a coarser k-mesh that both codes took, VASP's gap with the supercell's PAW files differs from our DFT code's in HSE06 by +0.017 eV (+6.2%), and in DD-RSH-CAM by +0.030 eV (+8.4%).", "DD-RSH-CAM's share of exact exchange comes from the electronic permittivity in r²SCAN, and wasn't made self-consistent. Fitted to the screening in the random-phase approximation on r²SCAN's bands, its inverse range is 1.30 Å⁻¹.", "The search can still miss a lower structure. In 91 settled defects of a random sample, twelve further random starting structures at each charge that they held lowered the least energy at some Fermi level by over 0.1 eV in 11, in r²SCAN's first supercell. The median of those falls was 0.4 eV (17% of the gap), and the largest 1.9 eV. Counting unstable charges too, 27 of 424 states fell by over 0.1 eV. This record's values include no such further random structures.", "To scale any error here, 0.1 eV is 37% of this crystal's gap in HSE06. The tests and other runs of ours that the methods' notes cite mostly used earlier builds of the programs."], "on r²SCAN+rVV10": ["Aligned by the mean electrostatic potential, HSE06's valence-band top lies 0.16 eV below r²SCAN+rVV10's, and its conduction-band bottom 0.08 eV above r²SCAN+rVV10's, whose gap is 0.03 eV with the supercell's settings. Since its bands meet or nearly do, r²SCAN+rVV10's edges needn't be the same states as HSE06's, so whatever rests on them is rough. Unless it is said below, a deep level stays put while those edges move, so its depth changes by that edge's shift.", "With r²SCAN+rVV10, VASP also relaxed the states that are stable or nearly so in a larger supercell, of 100 atoms whose images lie 12.3 Å apart, and corrected them likewise. That changed their energies by +0.03 eV at −1. In that cell they and the perfect crystal were last relaxed with four k-points in place of one, which by itself changed their energies by up to 0.01 eV. The results include those changes, while the structures are the first cell's. Any other charge takes the change of the nearest one that was repeated. Counting from the valence-band top, the first cell alone gave (0/−1) shallow, about 0.11 eV from the valence-band top by a hydrogen-like model.", "The level (0/−1) is shallow: no deeper state of its hole was found by a search that began in PBEsol, and a hydrogen-like model with a calculated band mass of 2.6 free-electron masses binds it by roughly 0.11 eV.", "At a charge of −1, it has 4 O at 2.58 Å, where Sn had 4 O at 2.22 Å, and lies 0.3 Å off the site.", "These energies put the crystal 40 meV per atom above its competing phases of other formulas, so it is taken as level with them, which narrows the chemical potentials' range or fixes them.", "With the Fermi level at the valence-band top, the formation energy is 4.89 eV at a charge of +1. By these runs that charge is never stable, and in a larger cell the defect may not keep it.", "O₂ is taken as no richer than at 1000 K and 1 bar, and all else is at 0 K.", "The supercell's shape and volume were held, and the strain around this K reaches its images, so the formation energies may be too high or too low.", "The chemical potentials rest on energies at 0 K in r²SCAN+rVV10, by our DFT code, of the elements, the host and any competing phases, each relaxed within its symmetry and searched for lower magnetic states in small cells. Those phases were picked from lists of known and predicted crystals by earlier calculations and learned potentials' estimates, so one may have been missed. Unmeasured cells that seem to be only the host with a little of the guest weren't counted.", "The potentials depend on a compound of which our lists have no measured structure. If it isn't really so stable, the defect would usually cost less."], "on HSE06": ["Our DFT code then relaxed the perfect cell and three of the defect's structures in HSE06, on the same lattice but without dispersion forces. The perfect cell's atoms moved by up to 0.02 Å, which gained 0.05 eV, and the defect's structures were given the same moves beforehand. The valence-band top and the gap of 0.33 eV are HSE06's by our DFT code for the crystal's own cell, whose atoms were relaxed likewise, but on a k-mesh and with its symmetry kept. That widened the gap by 0.06 eV.", "At each structure's end our DFT code searched for a lower electronic state, with the net spin free. The atoms were held in that search, so it can miss a state that is lower only once they have moved. For the states that count it found none more than 0.03 eV lower.", "With r²SCAN+rVV10, VASP also relaxed the states that are stable or nearly so in a larger supercell, of 100 atoms whose images lie 12.3 Å apart, and corrected them likewise. That changed their energies by +0.03 eV at −1. In that cell they and the perfect crystal were last relaxed with four k-points in place of one, which by itself changed their energies by up to 0.01 eV. HSE06 wasn't run in that cell, and its energies at those charges are given the same changes. Any other charge takes the change of the nearest one that was repeated.", "As the Fermi level rises through the gap, the defect's charge goes from 0 to −1. (0/−1) is shallow: no deeper state of its hole was found, and a hydrogen-like model with a calculated band mass of 2.6 free-electron masses binds it by roughly 0.11 eV. No positive state was found to be stable in the gap.", "Counting from the valence-band top, the study from r²SCAN+rVV10's energies, in HSE06's gap of 0.27 eV on r²SCAN's structure, has (0/−1) shallow, about 0.11 eV from the valence-band top by a hydrogen-like model.", "At a charge of −1, it has 4 O at 2.59 Å, where Sn had 4 O at 2.21 Å, and lies 0.3 Å off the site.", "In HSE06 some of the charge is in a band at a charge of 0, so that state is left out.", "The defect's own relaxation in HSE06 gained 0.05 eV at +1 and 0.01 eV at −1.", "These further numbers aren't settled. A state at a charge of 0 isn't counted, since some of the charge is in a band. If it is counted, then by HSE06's own states, at +1, 0 and −1, (0/−1) lies 0.00 eV inside the valence band. The energy of so spread a hole depends on the cell. At its one k-point, the perfect crystal's highest filled level lies 0.27 eV below the valence-band top, and the hole gains up to 0.16 eV by exchange with itself.", "A shallow level's depth isn't the hybrid's own, since the model takes the mass and permittivity that the study in r²SCAN used."], "on DD-RSH-CAM": ["Our DFT code then relaxed the perfect cell and three of the defect's structures in DD-RSH-CAM, on the same lattice but without dispersion forces. The perfect cell's atoms moved by up to 0.03 Å, which gained 0.26 eV, and the defect's structures were given the same moves beforehand. The valence-band top and the gap of 0.56 eV are DD-RSH-CAM's by our DFT code for the crystal's own cell, whose atoms were relaxed likewise, but on a k-mesh and with its symmetry kept. That widened the gap by 0.20 eV. DD-RSH-CAM's share of exact exchange falls from 100% at short range to 13% at long range, which is the inverse of the crystal's electronic permittivity, and is half way between at 0.4 Å.", "At each structure's end our DFT code searched for a lower electronic state, with the net spin free. The atoms were held in that search, so it can miss a state that is lower only once they have moved. For the states that count it found none more than 0.03 eV lower.", "With r²SCAN+rVV10, VASP also relaxed the states that are stable or nearly so in a larger supercell, of 100 atoms whose images lie 12.3 Å apart, and corrected them likewise. That changed their energies by +0.03 eV at −1. In that cell they and the perfect crystal were last relaxed with four k-points in place of one, which by itself changed their energies by up to 0.01 eV. DD-RSH-CAM wasn't run in that cell, and its energies at those charges are given the same changes. Any other charge takes the change of the nearest one that was repeated.", "As the Fermi level rises through the gap, the defect's charge goes from 0 to −1. (0/−1) is shallow: no deeper state of its hole was found, and a hydrogen-like model with a calculated band mass of 2.6 free-electron masses binds it by roughly 0.11 eV. No positive state was found to be stable in the gap.", "Counting from the valence-band top, the study from r²SCAN+rVV10's energies, in HSE06's gap of 0.3 eV, has (0/−1) shallow, about 0.11 eV from the valence-band top by a hydrogen-like model.", "At a charge of −1, it has 4 O at 2.59 Å, where Sn had 4 O at 2.20 Å, and lies 0.3 Å off the site.", "In DD-RSH-CAM some of the charge is in a band at a charge of 0, so that state is left out.", "The defect's own relaxation in DD-RSH-CAM gained 0.09 eV at +1 and 0.02 eV at −1.", "These further numbers aren't settled. A state at a charge of 0 isn't counted, since some of the charge is in a band. If it is counted, then by DD-RSH-CAM's own states, at +1, 0 and −1, (0/−1) lies 0.13 eV above the valence-band top. The energy of so spread a hole depends on the cell. At its one k-point, the perfect crystal's highest filled level lies 0.26 eV below the valence-band top, and the hole gains up to 0.26 eV by exchange with itself.", "A shallow level's depth isn't the hybrid's own, since the model takes the mass and permittivity that the study in r²SCAN used. In our tests on oxides of Zn, Cd or main-group metals, DD-RSH-CAM's gap was usually wider than the measured one, in nine of them by 0.7 eV on average. So this gap may be too wide, and levels may lie nearer one edge or both than is given."]}, "run_times": ["HSE06 single point, with a search for lower states, in our DFT code (48 atoms): 163 s on 8 vCPUs (AMD EPYC).", "HSE06 relaxation, with a search for lower states, in our DFT code, 4 runs (48 atoms): 127 to 346 s each on 8 vCPUs (AMD EPYC).", "HSE06 band edges of the host in our DFT code (4 atoms): 5 s on 16 vCPUs (AMD EPYC).", "HSE06 relaxation of the host's own cell in our DFT code (4 atoms): 30 s on 8 vCPUs (Intel Xeon).", "HSE06 band edges of the host in our DFT code (4 atoms): 15 s on 8 vCPUs (AMD EPYC).", "DD-RSH-CAM single point, with a search for lower states, in our DFT code (48 atoms): 249 s on 8 vCPUs (AMD EPYC).", "DD-RSH-CAM relaxation, with a search for lower states, in our DFT code, 4 runs (48 atoms): 233 to 1,753 s each on 8 vCPUs (AMD EPYC, Intel Xeon).", "DD-RSH-CAM band edges of the host in our DFT code (4 atoms): 12 s on 16 vCPUs (AMD EPYC).", "DD-RSH-CAM relaxation of the host's own cell in our DFT code (4 atoms): 20 s on 8 vCPUs (AMD EPYC).", "DD-RSH-CAM band edges of the host in our DFT code (4 atoms): 45 s on 8 vCPUs (Intel Xeon).", "HSE06 single point of a reference in our DFT code, 2 runs (1 to 2 atoms): 16 to 22 s each on 8 vCPUs (AMD EPYC).", "r²SCAN+rVV10 single point, with a search for lower states, in our DFT code, 2 runs (48 atoms): 29 to 37 s each on 8 vCPUs (AMD EPYC).", "r²SCAN+rVV10 single point of a reference in our DFT code, 2 runs (1 to 2 atoms): 4 to 6 s each on 8 vCPUs (AMD EPYC, Intel Xeon)."]}